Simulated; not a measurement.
{"formula": "Na5H7Se4O18", "space_group": "P-1", "property": "relaxed structure and formation energy", "method": {"name": "r²SCAN", "program": "dft", "known_error": "On oxides and halides in our tests, it missed measured formation enthalpies by 0.07 eV per atom and volumes by 1% on average. Its competing phases and elements may have used any of our builds. Put on one zero, their energies agreed within 0.13 meV per atom in nine of ten, but about one magnetic run in fifty ended in another state."}, "notes": ["The hull is built from a list of measured and predicted phases of these elements, in the same method. Most of those were relaxed by a learned potential and then loosely by DFT, which in a few left the potential's cell as it was.", "The formation energy leaves out zero-point energy, which matters with so much hydrogen.", "A label such as Na1 counts that element's sites, in the structure's order.", "The formation energy is relative to bcc Na, H₂ molecules, trigonal Se and O₂ molecules.", "The gap in r²SCAN is typically 20 to 30% too narrow, by our tests."], "structure": {"cell": {"a": 5.935, "b": 7.256, "c": 9.869, "alpha": 102.67, "beta": 98.87, "gamma": 100.46}, "sites": [["Na", "1a", 0, 0, 0], ["Na", "2i", 0.1325, 0.169, 0.397], ["Na", "2i", 0.3433, 0.2588, 0.8053], ["H", "1f", 0.5, 0, 0.5], ["H", "2i", -0.0482, 0.3278, 0.9175], ["H", "2i", 0.1478, 0.395, 0.0542], ["H", "2i", 0.2803, 0.5546, 0.6201], ["Se", "2i", 0.2493, 0.6885, 0.3724], ["Se", "2i", 0.413, 0.7976, 0.825], ["O", "2i", 0.0528, 0.8178, 0.3962], ["O", "2i", 0.0951, 0.3, 0.9631], ["O", "2i", 0.2194, 0.915, 0.7725], ["O", "2i", 0.2264, 0.5124, 0.4514], ["O", "2i", 0.2575, 0.6094, 0.2055], ["O", "2i", 0.3074, 0.5585, 0.7242], ["O", "2i", 0.3307, 0.1253, 0.2073], ["O", "2i", 0.4147, 0.7753, 0.9842], ["O", "2i", 0.4842, 0.1616, 0.5552]], "relaxed_in": "r²SCAN", "before_relaxation": {"source": "a measured one from the Crystallography Open Database", "space_group": "P-1", "cell": {"a": 5.959, "b": 7.268, "c": 9.958, "alpha": 102.5, "beta": 98.71, "gamma": 100.36}, "sites": [["Na", "1a", 0, 0, 0], ["Na", "2i", 0.1314, 0.1707, 0.3963], ["Na", "2i", 0.343, 0.2598, 0.8069], ["H", "1f", 0.5, 0, 0.5], ["H", "2i", 0.002, 0.342, 0.892], ["H", "2i", 0.165, 0.402, 0.046], ["H", "2i", 0.258, 0.567, 0.625], ["Se", "2i", 0.2508, 0.6884, 0.3727], ["Se", "2i", 0.4119, 0.7944, 0.8215], ["O", "2i", 0.0565, 0.8176, 0.3964], ["O", "2i", 0.094, 0.2977, 0.9627], ["O", "2i", 0.2209, 0.9127, 0.7731], ["O", "2i", 0.2246, 0.5142, 0.4513], ["O", "2i", 0.2569, 0.6099, 0.2087], ["O", "2i", 0.3118, 0.5613, 0.7211], ["O", "2i", 0.3338, 0.1247, 0.2073], ["O", "2i", 0.4132, 0.7686, 0.9772], ["O", "2i", 0.4859, 0.1661, 0.5556]]}}, "values": {"formation_energy_eV_per_atom": -1.202, "energy_above_hull_meV_per_atom": 0, "cohesive_energy_eV_per_atom": 3.64, "band_gap_eV": 4.4, "gap_is_direct": true, "least_direct_gap_eV": 4.4, "density_g_per_cm3": 3.02, "volume_Å3_per_atom": 11.75, "magnetic_order": "none", "dimensions_of_bonding": 3, "is_polar": false, "nearest_neighbours_Å": {"H–O": 0.97, "Se–O": 1.61, "Na–O": 2.27}, "neighbours": {"Na1": "6 O (2 at 2.27, 2 at 2.48 and 2 at 2.77 Å) [NaO₆ octahedron, uneven bonds, angles 77 to 103°; 2 more O at 3.19 Å]", "Na2": "6 O at 2.35 to 2.50 Å [NaO₆ octahedron, angles 80 to 103°]", "Na3": "7 O at 2.31 to 2.72 Å", "H1": "2 O at 1.21 Å (180° apart)", "H2 and H3": "1 O at 0.97 to 0.98 Å, facing 1 O at 1.79 to 1.84 Å (O–H···O 162 to 169°)", "H4": "1 O at 1.01 Å, facing 1 O at 1.60 Å (O–H···O 171°)", "Se1 and Se2": "4 O at 1.61 to 1.75 Å [SeO₄ tetrahedron, angles 102 to 115°]", "O1": "1 Se at 1.64 Å and 3 Na (1 at 2.46, 1 at 2.50 and 1 at 2.72 Å)", "O2": "2 H at 0.97 and 0.98 Å (107° apart) and 2 Na at 2.27 and 2.31 Å (Na–O–Na 102°)", "O3": "1 Se at 1.64 Å and 3 Na (1 at 2.35, 1 at 2.40 and 1 at 2.77 Å)", "O4": "1 H at 1.60 Å (bonded to another atom), 1 Se at 1.63 Å and 1 Na at 2.37 Å", "O5 and O8": "1 Se at 1.61 to 1.63 Å and 1 Na at 2.42 Å", "O6": "1 H at 1.01 Å, 1 Se at 1.75 Å and 1 Na at 2.51 Å", "O7": "1 Se at 1.63 Å and 2 Na at 2.35 and 2.48 Å", "O9": "1 H at 1.21 Å, 1 Se at 1.70 Å and 2 Na at 2.42 and 2.72 Å"}, "shortest_distances_of_other_pairs_Å": {"Na–Na": 3.57}, "lowest_mixture_of_other_formulas": [{"formula": "NaHSeO4", "space_group": "P2_1/c", "share_of_atoms": 0.618, "formation_energy_eV_per_atom": -1.147, "structure_is_from": "the Materials Project"}, {"formula": "Na2SeO4", "space_group": "Fddd", "share_of_atoms": 0.206, "formation_energy_eV_per_atom": -1.49, "structure_is_from": "the Materials Project"}, {"formula": "H2O", "space_group": "Cmc2_1", "share_of_atoms": 0.176, "formation_energy_eV_per_atom": -1.045, "structure_is_from": "the Materials Project"}], "energy_above_that_mixture_meV_per_atom": -2}, "measured": ["Measured at an unlisted temperature: a = 5.959 Å, b = 7.268 Å, c = 9.958 Å, α = 102.50°, β = 98.71° and γ = 100.36° (Journal of Molecular Structure 213, 51, 1989; COD 1534810). The relaxed volume is 1.6% smaller. In the measured cell, the relaxed fractional coordinates put every atom but H within 0.08 Å of its measured place, and every H within 0.44 Å. A measured place of H is often rough, above all where it was found with X-rays, which hardly see H and put it too near the atom that it is bonded to.", "Measured: volume 11.94 Å³/atom (diffraction)."], "notes_on_the_results": {"notes": ["DFT reaches this structure both by itself and after a learned potential has taken the relaxation's first steps. No distortion of lower symmetry was looked for, except any that an order of spins or orbitals brings, so the crystal may be unstable against one.", "Through its 6 O, Na1 shares edges with 4 Na, and corners with 4 Se. Through its 6 O, Na2 shares edges with 4 Na, and corners with 6 Se. Through its 7 O, Na3 shares edges with 3 Na and 1 Se, and corners with 4 Se. Through its 4 O, Se1 shares an edge with 1 Na, and corners with 5 Na. Through its 4 O, Se2 shares corners with 7 Na.", "Another structure of this formula, one from the Materials Project in space group P1, lies 1 meV per atom below the crystal, which counts as a tie, and has nearly the same volume.", "The relaxed crystal is itself among the listed phases, one from the Materials Project, and the Materials Project or the COD lists a sample in its space group.", "No moments survive from a start with parallel spins.", "The band gap is direct, at Γ. The valence bands are as high at the zone-boundary point k = (0, 0, 0.5), to within 0.01 eV. Here k is in the reciprocal axes of the conventional cell."]}, "run_times": {"relaxation_and_ground_state": ["The learned potential PET-MAD, first guess at the structure, which DFT may not use (34 atoms): 15 s on 4 vCPUs (Intel Xeon).", "r²SCAN single point, 3 runs (34 atoms): from 9 s (30 k-points, spin-polarised) to 20 s (112 k-points) on 16 vCPUs (AMD EPYC), summing to 41 s.", "r²SCAN relaxation, 2 runs (34 atoms): 20 s (30 k-points, 8 steps) and 28 s (18 k-points, 10 steps) on 16 vCPUs (AMD EPYC).", "r²SCAN single point with band energies, 2 runs (34 atoms, 30 k-points): 15 s (bands at 14 k-points) and 19 s (bands at 116 k-points) on 16 vCPUs (AMD EPYC).", "Together these used 34 vCPU-minutes."]}}